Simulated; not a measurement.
{"formula": "CsLa2CuTeS3", "space_group": "Cmcm", "property": "lattice thermal conductivity", "of": {"temperature_K": 600}, "method": {"name": "the phonons' Boltzmann equation with three-phonon, four-phonon and isotope scattering, and wave-like tunnelling between branches, on forces from r²SCAN+rVV10", "program": "The DFT code, phono3py 4.13 and FourPhonon 1.3, with our own scripts for the force constants", "known_error": "In our tests near 300 K, some in PBEsol, crystals that were too anharmonic for this method or had imaginary modes came out at 0.3 to 4 times the measured value."}, "notes": ["The crystal is taken as perfectly ordered, and any mixing of its elements on one kind of site, as in a solid solution, would usually lower the conductivity, and greatly if their masses differ widely.", "Wavevectors q are in the reciprocal axes of the conventional cell.", "The values leave out spin–orbit coupling.", "The remaining notes are on the crystal's structure and ground state.", "r²SCAN+rVV10 puts Cu's and Ag's filled d levels too high, so such a compound's gap is typically 0.6 to 1.1 eV too narrow, and can close."], "caution": "Some of these results are doubtful; see the notes after them.", "structure": {"cell": {"a": 4.317, "b": 15.162, "c": 14.371}, "sites": [["Cs", "4c", 0, 0.0964, 0.25], ["La", "8f", 0, 0.3528, 0.0654], ["Cu", "4c", 0, 0.8238, 0.25], ["Te", "4a", 0, 0, 0], ["S", "4c", 0, 0.4058, 0.25], ["S", "8f", 0, 0.2606, 0.6137]], "relaxed_in": "r²SCAN+rVV10", "starting_structure": "a calculated one from the Open Quantum Materials Database"}, "values": {"conductivity_W_per_m_K": null}, "ground_state": {"method": "r²SCAN+rVV10", "program": "dft", "energy_above_hull_meV_per_atom": 12, "magnetic_order": "none"}, "notes_on_the_results": {"notes": ["The conductivity isn't settled, since at 600 K the calculated widths of its phonons are on average 35.8% of their frequencies, counting none as over 100%, and we trust this perturbation theory only up to 8%. Without four-phonon scattering, whose calculated rates are unsure once they are so high, the mean width would be 20.4%. The fitted force constants give no imaginary phonon.", "The solution itself came to 0.43 W/(m K), as a mean over directions. That and the figures below may be far off, and count as no values. In our tests, crystals that were too anharmonic mostly came out at 0.4 to 0.9 times their measured conductivities, but CuI at 4 times. The force constants were fitted to the forces in 86 randomly displaced supercells, with Born charges found by perturbation theory with r²SCAN.", "By direction, the solution came to 0.35 W/(m K) along a, 0.39 along b and 0.54 along c.", "The heat capacity is 1.39 MJ/(m³ K). In displacements as large as classical thermal motion's, the cubic forces are 29% of the harmonic ones. The strongest bonds set that figure, which says little of a loosely held atom. Over all the modes, most of which carry little heat, the phonons' widths are on average 35.8% of their frequencies, and would be 20.4% without four-phonon scattering. Four-phonon collisions make 28% of the scattering of those that carry the heat.", "Half of the heat is carried by phonons below 28 cm⁻¹, and nine tenths below 116, in a spectrum that reaches 335. Half is carried by free paths of over 16 nm, in modes that hold 0.25% of the heat capacity. Half is carried by phonons that are faster than 2.0 km/s, and half by those that live longer than 8.3 ps. These medians follow whichever modes still carry the heat, so more scattering can raise them.", "By frequency, in steps of 25 cm⁻¹ from zero, the shares of the heat are 43, 28, 11, 5, 4, 1, 0, 0, 1 and 2%, with 4% above 250. By branch, counted from the lowest at each wavevector, the first 6 carry 31, 11, 25, 1, 2 and 0%, and the other 42 together 29%.", "These are the 8 modes with the largest shares of the heat on this mesh of 390 wavevectors, each with its number of equivalent wavevectors, its frequency, speed and lifetime, and their joint share: branch 3 at q = (0, 1/3, 1/5), ×4, 31 cm⁻¹, 3.1 km/s, 13 ps, 8.2%; branch 3 at q = (0, 0, 1/5), ×2, 19 cm⁻¹, 3.9 km/s, 24 ps, 7.9%; branch 3 at q = (0, 1/3, 0), ×2, 25 cm⁻¹, 3.4 km/s, 14 ps, 6.2%; branch 1 at q = (0, 0, 1/5), ×2, 10 cm⁻¹, 2.1 km/s, 55 ps, 5.3%; branch 1 at q = (0, 1/3, 1/5), ×4, 17 cm⁻¹, 1.9 km/s, 18 ps, 4.2%; branch 1 at q = (1/13, 0, 0), ×2, 12 cm⁻¹, 2.0 km/s, 31 ps, 4.2%; branch 1 at q = (0, 1/3, 2/5), ×4, 23 cm⁻¹, 1.9 km/s, 15 ps, 2.3%; branch 1 at q = (0, 1/3, 0), ×2, 15 cm⁻¹, 2.0 km/s, 14 ps, 2.2%. The modes nearest Γ also stand for the longer waves that the mesh misses, so their shares, and those of the lowest frequencies, depend on the mesh. The four-phonon rates are sampled at random, so the lifetime and share of a mode that is scattered mostly that way can be far off.", "It would be 51% higher without four-phonon scattering, the same with one isotope of each element, and the same by relaxation times, which treat every collision as resisting the flow. Tunnelling between modes gives 38% of it, or 0.16 W/(m K), which is left out of the shares of the heat above. Our own correction for the longest sound waves, which phono3py's mesh samples poorly, gives 11% of the conductivity. In grains of 100 nm, whose walls scatter every phonon, it is 0.37 W/(m K), or 86% as much. That includes 0.16 W/(m K) of tunnelling, which was calculated again with the walls' scattering added to the modes' widths. Of the heat in those grains, tunnelling aside, half is carried below 31 cm⁻¹ and nine tenths below 137, and the lowest three branches carry 60%. With tunnelling, the conductivity within such a grain is 0.33 W/(m K) along a, 0.33 along b and 0.46 along c. Tunnelling isn't calculated again for the mean values without four-phonon scattering and with one isotope of each element, but is held at 0.16 W/(m K).", "By the fitted force constants, the lowest optical mode at Γ is 41 cm⁻¹, moving the atoms mostly along a, with 57% of its kinetic energy on La and 34% on Te; and the lowest mode of the waves that double the cell, at q = (0, 0, 1/2), is 24 cm⁻¹, moving the atoms mostly along a, with 38% of its kinetic energy on La, 22% on Cs, 18% on Te and 11% on S. Under 40 cm⁻¹ the fit can be off by tens of cm⁻¹, and can hide a weak instability. A mode can be low because its atoms are heavy, so these shares needn't show which atom is held most loosely.", "At 600 K its phonons are strongly damped. Heat then also shifts their frequencies, which is left out, and can change the value by a third or more.", "A separate calculation of its harmonic spectrum, by frozen waves, found no imaginary mode at its own wavevectors."]}, "run_times": {"this_property": ["Drawing of randomly displaced supercells: 2 s on 4 vCPUs (AMD EPYC).", "r²SCAN+rVV10 single point, 90 runs: from 8 s (80 atoms, 2 k-points) to 82 s (80 atoms, 2×2×2 k-mesh) on 16 vCPUs, summing to 45 min.", "r²SCAN DFPT permittivity and Born charges with their ground state (16 atoms, 40 k-points, 135-point k-mesh for the density and further k-points of its own for the field's response): 3.2 min on 16 vCPUs (Intel Xeon).", "phono3py and FourPhonon, phonon Boltzmann transport with three-phonon scattering and randomly sampled four-phonon processes, after a fit of force constants to given forces (16 atoms, 390 three-phonon q-points): 2.4 min on 16 vCPUs (AMD EPYC).", "Together these used 13 vCPU-hours."]}}